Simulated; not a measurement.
{"formula": "TiCoAs", "space_group": "Pnma", "property": "dilute substitutional solute", "of": {"solute": "Cu"}, "method": {"name": "r²SCAN supercell, relaxed in a fixed cell and corrected for its strain", "program": "dft", "known_error": "In pure non-magnetic metals, plain r²SCAN missed 22 measured heats of solution by 0.13 eV on average and up to 0.5, 32 changes of volume by 0.6 Å³ and up to 3.8, with transition metals' the worst, and 18 bindings with a vacancy by 0.07 eV and up to 0.2, and all three heats at saturation were 0.3 to 0.7 eV too high; no compound was checked."}, "notes": ["One atom of Cu took the place of one of Co or Ti or As in a supercell of 48 atoms that repeats every 9.3 Å, and the atoms were relaxed in the fixed cell. Each of three unlike sites was calculated.", "The remaining notes are on the crystal's structure and ground state.", "r²SCAN puts the magnetic metals Cr, Fe and Co too low in energy beside many of their compounds, so one that has been made can seem unstable, most of all where that element is among its competing phases."], "values": {"replaces": "Co", "heat_of_solution_from_its_element_eV": 0.7, "chemical_potential_of_the_replaced_atom_for_that_heat_from_its_element_eV": -0.17, "heat_of_solution_at_saturation_eV": 0.7, "change_of_volume_Å3_per_solute_atom": 3.0}, "structure": {"cell": {"a": 6.2, "b": 3.679, "c": 6.989}, "sites": [["Ti", "4c", 0.0242, 0.25, 0.1846], ["Co", "4c", 0.1362, 0.25, 0.5623], ["As", "4c", 0.2614, 0.25, 0.8803]], "relaxed_in": "r²SCAN", "starting_structure": "a calculated one from the Materials Cloud three-dimensional crystals database, as copied in the data set Massive Atomic Diversity"}, "ground_state": {"method": "r²SCAN", "program": "dft", "energy_above_hull_meV_per_atom": 95, "magnetic_order": "none"}, "notes_on_the_results": {"notes": ["Its heat of solution on Co is 0.70 eV, counted from fcc Cu (space group Fm-3m). That is for the growth of the host that favours the solute most, with a chemical potential, counted from the element at 0 K, of −0.17 eV for Co, in equilibrium with solid TiAs from the Materials Project. The heat would be 1.02 eV on Ti and 1.29 eV on As, in the growth that favours each. So those differences needn't be site preferences. The Cu prefers the site of Co to that of Ti by 0.40 eV where the host is grown poorest in Co, the site of Co to that of Ti by 0.14 eV where it is poorest in Ti, and the site of Co to that of As by 0.42 eV where it is poorest in As. None of the compounds of Cu that were calculated would form first in that growth, so the heat at saturation is the same. The higher the heat at saturation, the less dissolves.", "With the Cu on Co, relaxing moves the nearest atoms: 4 As by 0.05 Å outwards; 2 Co by 0.02 Å inwards; 3 Ti by 0.04 Å outwards. The Cu ends 0.05 Å off the site, and as nearest neighbours has 4 As at 2.37 to 2.45 Å, 2 Co at 2.66 Å and 3 Ti at 2.79 Å. By the cell's stress and the host's bulk modulus, each atom of Cu would swell the crystal by 3.0 Å³, or 23% of a mean atom's volume. The Cu has next to no moment.", "On Ti the Cu would change the volume by +0.7 Å³, and has 5 As at 2.48 to 2.67 Å and 6 Co at 2.85 to 2.88 Å. On As it would change the volume by +0.8 Å³, and has 4 Co at 2.35 to 2.40 Å and 5 Ti at 2.53 to 2.57 Å.", "No site between the atoms was calculated. Each cell was relaxed again after the Cu had been pushed 0.3 Å off its place, so that no symmetry could hold it. That gained no more than 0.02 eV. A lower form may still have been missed. Zero-point motion and the entropy of vibrations are left out.", "The remaining notes are on the crystal's structure and ground state.", "The crystal lies 95 meV per atom above another structure of this formula, one built by analogy with a form of TiCoSb, in space group F-43m."]}, "run_times": {"this_property": ["Choice of a supercell: 2 s on 16 vCPUs (AMD EPYC).", "r²SCAN single point, 9 runs: from 7 s (12 atoms, 864 k-points) to 25 min (48 atoms, 6×6×6 k-mesh, spin-polarised) on 16 vCPUs, summing to 47 min.", "r²SCAN relaxation in a fixed cell, 11 runs (48 atoms, 3×3×3 k-mesh): from 26 s (5 steps) to 4.7 min (spin-polarised, 5 steps) on 16 vCPUs, summing to 17 min.", "Together these used 17 vCPU-hours.", "Its runs, timed or not, include those on the perfect crystal, but not any shared ones behind its elements' energies and its competing phases."]}}